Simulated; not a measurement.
{"formula": "C20H18", "space_group": "C2", "property": "Bader charges", "method": {"name": "r²SCAN+rVV10, with Bader's analysis of the density", "program": "our DFT code", "known_error": "In our tests on over 100 crystals, our DFT code's and VASP's mean charges of an element differed by 0.01 e in the median, and by about 0.3 e at most, in perchlorates, where our DFT code's match a calculation with all the electrons."}, "notes": ["Sites are numbered by element in the order of the structure's list, and are given only where an element's atoms differ by 0.05 e or more.", "A Bader charge is not an oxidation state: in a salt it's usually smaller, and in an alloy it also counts how the atoms share the space.", "Our own script averages the atoms' charges, and gives any maximum of the density on a bond between two like atoms of a non-metal or metalloid to those atoms.", "The remaining notes are on the crystal's structure and ground state.", "In a crystal of molecules, the gap in r²SCAN+rVV10 was typically 35 to 45% narrower than by G₀W₀ in our tests."], "values": {"mean_charges_e": {"C": -0.03, "H": 0.03}, "charges_of_unlike_sites_e": {"C1": -0.07, "C2": 0.04, "C3": -0.03, "C4": -0.05, "C5": -0.04, "C6": 0.0, "C7": -0.04, "C8": 0.0, "C9": -0.05, "C10": -0.03}, "mean_basin_volumes_Å3": {"C": 10.4, "H": 6.7}}, "structure": {"cell": {"a": 11.906, "b": 4.553, "c": 13.046, "beta": 110.96}, "sites": [["C", "4c", 0.0039, 0, 0.3807], ["C", "4c", 0.0516, 0.2048, 0.4766], ["C", "4c", 0.113, 0.9346, 0.6455], ["C", "4c", 0.1136, 0.0727, 0.1517], ["C", "4c", 0.1396, 0.5839, 0.8008], ["C", "4c", 0.1639, 0.0897, 0.5697], ["C", "4c", 0.1633, 0.9036, 0.0901], ["C", "4c", 0.1879, 0.7533, 0.7367], ["C", "4c", 0.1874, 0.2449, 0.2374], ["C", "4c", 0.2129, 0.4117, 0.886], ["H", "4c", 0.0173, 0.0695, 0.134], ["H", "4c", 0.0433, 0.5846, 0.7827], ["H", "4c", 0.0601, 0.9234, 0.3365], ["H", "4c", 0.0675, 0.4239, 0.4495], ["H", "4c", 0.1072, 0.7643, 0.0242], ["H", "4c", 0.1477, 0.3758, 0.285], ["H", "4c", 0.1744, 0.2808, 0.9346], ["H", "4c", 0.2181, 0.9442, 0.539], ["H", "4c", 0.2228, 0.2702, 0.6133]], "relaxed_in": "r²SCAN+rVV10", "starting_structure": "a measured one from the Crystallography Open Database"}, "ground_state": {"method": "r²SCAN+rVV10", "program": "our DFT code", "energy_above_hull_meV_per_atom": 155, "magnetic_order": "none"}, "notes_on_the_results": {"notes": ["The remaining notes are on the crystal's structure and ground state.", "Its volume ends 5% smaller than in the measured structure from which it began. The calculation leaves out thermal and zero-point expansion."]}, "run_times": {"this_property": ["Our DFT code, r²SCAN+rVV10 single point with Bader charges (38 atoms, 128 k-points): 25 s on 16 vCPUs (Intel Xeon)."]}}